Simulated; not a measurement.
{"formula": "Na2S2", "space_group": "P-62m", "property": "electronic permittivity and Born charges", "method": {"name": "HSE06 perturbation theory, with the ions held, on the structure from r²SCAN", "program": "dft", "known_error": "In our tests of HSE06 on 19 crystals without moments, the electronic permittivity was typically 2% from the measured one, and at worst 35% too low."}, "notes": ["The indices and the reflectance, at normal incidence, hold well below the gap and above the vibrations, and the polarisability is by Clausius and Mossotti's relation. A single permittivity is a mean over directions, and the single index and the reflectance follow from the mean electronic permittivity. The principal indices are listed lowest first, and the birefringence is their spread.", "Tensors have x along a and y in the plane of a and b, and a Born tensor is that of the atom at its site's listed position, with a row for each direction of the field. An element's sites are numbered in the structure's order.", "The structure's stability wasn't tested in HSE06.", "The remaining notes are on the crystal's structure and ground state.", "The gap in r²SCAN is typically 20 to 30% too narrow, by our tests."], "caution": "Some of these results are doubtful; see the notes after them.", "structure": {"cell": {"a": 7.587, "c": 5.364}, "sites": [["Na", "3f", 0.3102, 0, 0], ["Na", "3g", 0.644, 0, 0.5], ["S", "2e", 0, 0, 0.3016], ["S", "4h", "1/3", "2/3", 0.1999]], "relaxed_in": "r²SCAN", "starting_structure": "a calculated one from the Materials Project"}, "values": {"electronic_permittivity": 3.41, "refractive_index": 1.85, "principal_refractive_indices": [1.703, 1.703, 2.107], "birefringence": 0.404, "reflectance_below_the_gap": 0.089, "electronic_polarisability_Å3_per_formula_unit": 9.49, "electronic_permittivity_tensor": [[2.9, 0, 0], [0, 2.9, 0], [0, 0, 4.44]], "born_charges_e": [{"site": "Na1", "mean": 1.03, "tensor": [[1.11, 0, 0], [0, 1.1, 0], [0, 0, 0.87]]}, {"site": "Na2", "mean": 1.13, "tensor": [[1.11, 0, 0], [0, 1.11, 0], [0, 0, 1.16]]}, {"site": "S1", "mean": -1.08, "tensor": [[-1.11, 0, 0], [0, -1.11, 0], [0, 0, -1.02]]}, {"site": "S2", "mean": -1.08, "tensor": [[-1.11, -0.01, 0], [0.01, -1.11, 0], [0, 0, -1.02]]}]}, "ground_state": {"method": "r²SCAN", "program": "dft", "energy_above_hull_meV_per_atom": 0, "magnetic_order": "none"}, "notes_on_the_results": {"notes": ["Where the gap without exact exchange is narrow or closed, as it is here, HSE06's electronic permittivity can be far off."]}, "run_times": {"this_property": ["HSE06 single point (12 atoms, 36 k-points): 16 s on 16 vCPUs (AMD EPYC).", "HSE06 DFPT permittivity and Born charges with their ground state (12 atoms, 36 k-points, 288-point k-mesh for the field's response in a reduced basis, 8×8×8 k-mesh for the sum of the electric susceptibility, 12-point k-mesh for the exact exchange in that response): 12 min on 32 vCPUs (Intel Xeon).", "Together these used 6.5 vCPU-hours."]}}